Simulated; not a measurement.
{"formula": "FrPbSn", "space_group": "P4/nmm", "property": "band gap", "method": {"name": "HSE06, without phonons or spin–orbit coupling", "program": "dft", "known_error": "In our tests HSE06 closed several narrow gaps, of up to 0.3 eV, and an optical one of 0.75 eV. A zero can also be false where the real crystal has a lower symmetry."}, "notes": ["The remaining notes are on the crystal's structure and ground state.", "Nearly all the compounds of Fr from which the hull is built are copies of like elements' compounds, so a missing competing phase is likelier than usual."], "structure": {"origin_choice": 2, "cell": {"a": 5.346, "c": 9.115}, "sites": [["Fr", "2c", 0.25, 0.25, 0.3394], ["Pb", "2a", 0.75, 0.25, 0], ["Sn", "2c", 0.25, 0.25, 0.8169]], "relaxed_in": "r²SCAN", "starting_structure": "a guess, made by putting other elements into another crystal's structure, with its cell estimated from like compounds, by learned potentials and a fit to DFT's volumes"}, "values": {"band_gap_eV": 0.0, "band_gap_with_spin_orbit_eV": null}, "ground_state": {"method": "r²SCAN", "program": "dft", "energy_above_hull_meV_per_atom": 31, "band_gap_eV": 0.0, "band_gap_with_spin_orbit_eV": 0.0, "magnetic_order": "none"}, "notes_on_the_results": {"notes": ["HSE06 with spin–orbit coupling wasn't run, since so plain a metal would have no gap with it either.", "The remaining notes are on the crystal's structure and ground state.", "Spin–orbit coupling takes the ground state's density of states at the Fermi level from 0.23 to 0.29 per eV per atom."]}, "run_times": {"this_property": ["HSE06 single point with band energies (6 atoms, 75 k-points, bands at 7 k-points): 27 s on 16 vCPUs (Intel Xeon)."]}}